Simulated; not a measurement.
{"formula": "YbCl2", "space_group": "Pbca", "property": "relaxed structure and ground state", "method": {"name": "BEEF-vdW", "program": "VASP 6.6.1", "in_general": "The crystal is relaxed with density functional theory in VASP, a plane-wave PAW code, using BEEF-vdW, a nonlocal van der Waals functional that was trained on molecules, solids and surfaces, with spin. DFT starts from a learned potential's guess (PET-MAD or PET-OMat) where that lies near the starting structure, and from the starting structure too where the guess goes far. A few collinear magnetic orders are tried wherever a moment survives, and the relaxation keeps the starting symmetry unless such an order lowers it. All this is at 0 K, for perfectly ordered crystals, without zero-point energy, spin–orbit coupling or a Hubbard U. VASP gives the energies, forces and stresses, and our own optimiser moves the atoms and the cell, with the stress corrected for the finite cutoff."}, "notes": ["Yb's 4f electrons are in the valence. Functionals often place such levels poorly, and we haven't tested BEEF-vdW on them."], "values": {"volume_Å3_per_atom": 27.0, "density_g_per_cm3": 5.0, "formation_energy_eV_per_atom": -2.433, "band_gap_eV": 1.13, "least_direct_gap_eV": 1.13, "magnetic_order": "none"}, "structure": {"cell": {"a": 6.84, "b": 13.432, "c": 7.054}, "sites": [["Yb", "8c", 0.2297, 0.1132, 0.0443], ["Cl", "8c", 0.002, 0.0277, 0.7374], ["Cl", "8c", 0.1432, 0.7077, 0.381]], "relaxed_in": "BEEF-vdW", "starting_structure": "a calculated one from the Materials Project", "before_relaxation": {"space_group": "Pbca", "cell": {"a": 6.635, "b": 13.047, "c": 6.851}, "sites": [["Yb", "8c", 0.2323, 0.1123, 0.0446], ["Cl", "8c", 0.0001, 0.0276, 0.7378], ["Cl", "8c", 0.1372, 0.7086, 0.379]]}}, "notes_on_the_results": {"notes": ["Relaxed YbCl₂: space group Pbca, 24 atoms in the primitive cell, 27.00 Å³ per atom, 5.00 g/cm³", "Neighbours: Yb has 7 Cl at 2.81 to 2.97 Å. Cl1 has 4 Yb at 2.90 to 2.97 Å. Cl2 has 3 Yb (1 at 2.81, 1 at 2.83 and 1 at 2.90 Å).", "DFT ends in this structure both from the starting structure and from a learned potential's guess.", "Formation energy: −2.433 eV per atom, from fcc Yb (space group Fm-3m) and Cl₂ molecules.", "Magnetism: no moments survive from a start with parallel spins.", "Band gap (BEEF-vdW): 1.13 eV, direct, at Γ. The valence bands are as high at the zone-boundary point k = (0.5, 0, 0), to within 0.01 eV. Here k is in the reciprocal axes of the conventional cell."]}, "run_times": {"this_calculation": ["VASP, BEEF-vdW single point, 3 runs (24 atoms): from 2.0 min to 12 min (both of those: 8 k-points, spin-polarised, light settings) on 32 vCPUs, summing to 20 min.", "The learned potential PET-OMat, finite-difference Hessian to precondition DFT's relaxation, 2 runs (24 atoms): 11 to 12 s each on 4 vCPUs (Intel Xeon).", "VASP, BEEF-vdW relaxation, 2 runs (24 atoms, 8 k-points): 14 min (8 steps) and 29 min (11 steps) on 32 vCPUs (AMD EPYC).", "VASP, BEEF-vdW single point with band energies (24 atoms, 18 k-points, bands at 101 k-points): 25 min on 32 vCPUs (AMD EPYC).", "Together these used 47 vCPU-hours."]}}